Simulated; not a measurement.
{"title": "Diffusion of Ca through TiN, by Ti vacancies", "series": ["Ca in conducting nitrides, on a metal's site", "Guests in TiN, on the Ti site"], "method": "Plane-wave PAW DFT in our DFT code, in a neutral periodic cell of the ideal crystal, of fixed size, at 0 K, with no zero-point energy or spin–orbit coupling. The learned potential PET-OMat-S 1.0 proposed starting structures, and gives none of the values. r²SCAN relaxed them with quicker settings: a 2×2×2 k-mesh, a smearing of 0.2 eV, coarser grids, larger cores for a host's late metals, and plane waves that fade out around 390 eV. r²SCAN's energies are single points at those structures, on a 6×6×6 mesh (interpolated from a coarser one) with that cutoff at 510 eV and a search for lower electronic and magnetic states, and are extrapolated from a smearing of 0.1 eV to none. PBEsol, RPBE and optB86b-vdW gave single points on the coarse mesh, with spin only where r²SCAN has moments and with those structures stretched to each one's own lattice, and take r²SCAN's correction for the mesh.", "search": "The potential found 3 forms and tried 28 paths between them. r²SCAN then made 4 relaxations, screened the saddles that could matter by single points, and made 4 climbing-image elastic bands, from bent starts. No saddle's vibrations were calculated. The search allows one vacancy, within 5.4 Å of the guest, and at most one host atom on a wrong site, so it leaves out clusters of vacancies. This is diffusion through the perfect lattice, while in a real film grain boundaries are often much faster.", "definitions": "The migration barrier is the highest saddle of the lowest path found on which the guest can travel without end, over the defect's lowest form. The pair has to travel as a whole, so the vacancy must also get round the guest, or leave it and come back. A binding energy is positive where the two attract. The activation energies are the highest saddle over the lone guest on its site, with and without the cost of making the vacancy, and hold at low temperature while few guests are paired. But where a vacancy costs less than the binding energy, most guests on these sites are paired in equilibrium, so the one with equilibrium vacancies counts from the pair, and equals the migration barrier. Clusters aren't allowed for. A guest that prefers another sort of site has to pay that difference too. A removed host atom goes to a reservoir at either of two limits. Each is where the host meets that pure element (hexagonal close-packed Ti; N₂ gas) or, if that comes first, where the other element's vacancies cost nothing. Each method has its own limits, which are named as in r²SCAN. These are outer bounds, which ignore antisites, the host's other compounds and any that the guest would form. A relaxation volume is by how much the defect would swell a free crystal, and directions are on the conventional cell's three axes.", "known_errors": "Against measurements, the main method's activation energies with equilibrium vacancies, taken at a pure element's chemical potential or midway between the two and not at these records' narrower limits, were 51% off on average (2.25 eV, and at worst 101% too high, for Mo in MoSi₂) for 10 cases in TiC, ZrC, NbC, NiAl, MoSi₂, TiSi₂, CoSi₂ and TiN, and 9 were too high. That misses our mark for the values. The other functionals erred alike. The cell's size and the search's limits explain a part. The rest, which wasn't tested, is probably that real samples are off stoichiometry, and diffuse by clusters of defects or along boundaries. So diffusion in a real film may be many decades faster. The barrier wasn't checked apart from the other terms. In tests, a final mesh 1.6 times as dense moved 9 barriers by 0.01 eV on average (0.4% of their size, and 0.03 eV at most), and 21 vacancies' formation energies by 0.03 eV on average (1.4% of their size, and 0.13 eV at most). Cells of twice the size moved 14 barriers by 0.09 eV on average (3.0% of their size, and 0.39 eV at most), and 12 vacancies' formation energies by 0.07 eV on average (2.3% of their size, and 0.29 eV at most). VASP in our DFT code's place moved 7 barriers by 0.01 eV on average (0.3% of their size, and 0.02 eV at most), and 4 vacancies' formation energies by 0.01 eV on average (0.3% of their size, and 0.02 eV at most). The search can miss a lower path or form. Of 53 routes that a test searched again, twice as hard and with other potentials, 4 ended with a saddle or a resting form over 0.1 eV lower, and 2 with one that much higher, by up to 23% of the barrier. Binding energies are less sure in proportion. The denser mesh moved 7 of them by 0.03 eV on average (9% of their size, and 0.06 eV at most), and the larger cells moved 10 by 0.04 eV (10%, and 0.14 eV at most).", "host": {"name": "TiN", "structure": "rock salt", "space_group": "Fm-3m (225)", "r²SCAN lattice constants, Å": [4.232, 4.232, 4.232], "r²SCAN bulk modulus, GPa": 296, "supercell": "128 sites, at least 11.97 Å from their images", "formation energy, eV per atom": {"r²SCAN": -1.95, "PBEsol": -1.93, "RPBE": -1.52, "optB86b-vdW": -1.94}, "r²SCAN mean Bader charges, e": {"Ti": 1.83, "N": -1.83}, "r²SCAN chemical potentials, in eV from the pure elements'": {"Ti-rich (where N vacancies cost nothing)": {"Ti": -0.89, "N": -3.01}, "N-rich (where Ti vacancies cost nothing)": {"Ti": -3.11, "N": -0.8}}}, "values": {"migration barrier, eV": {"r²SCAN": 3.7, "PBEsol": 3.86, "RPBE": 3.35, "optB86b-vdW": 3.74}, "vacancy's formation energy, eV": {"against pure Ti": {"r²SCAN": 3.11, "PBEsol": 3.63, "RPBE": 2.75, "optB86b-vdW": 3.46}, "Ti-rich (where N vacancies cost nothing)": {"r²SCAN": 2.22, "PBEsol": 2.54, "RPBE": 1.76, "optB86b-vdW": 2.52}, "N-rich (where Ti vacancies cost nothing)": {"r²SCAN": 0.0, "PBEsol": 0.0, "RPBE": 0.0, "optB86b-vdW": 0.0}}, "activation energy with equilibrium vacancies, eV": {"Ti-rich (where N vacancies cost nothing)": {"r²SCAN": 5.89, "PBEsol": 6.38, "RPBE": 5.09, "optB86b-vdW": 6.23}, "N-rich (where Ti vacancies cost nothing)": {"r²SCAN": 3.7, "PBEsol": 3.86, "RPBE": 3.35, "optB86b-vdW": 3.74}}, "binding energy of the lowest pair, eV": {"r²SCAN": 0.02, "PBEsol": 0.02, "RPBE": 0.03, "optB86b-vdW": 0.02}, "activation energy at a fixed concentration of vacancies, eV": {"r²SCAN": 3.68, "PBEsol": 3.84, "RPBE": 3.33, "optB86b-vdW": 3.71}, "r²SCAN binding energy of a pair 5.18 Å apart, eV": 0.02, "the path's highest hop that moves the guest": {"in which": "the guest moves 2.82 Å", "its top over the lowest pair, eV": {"r²SCAN": 3.19, "PBEsol": 3.25, "RPBE": 2.89, "optB86b-vdW": 3.18}}, "directions": "That barrier is for travel in all three dimensions.", "agreement": "r²SCAN, PBEsol, RPBE and optB86b-vdW put the migration barrier from 3.35 to 3.86 eV, a spread of 14% of r²SCAN's value."}, "rates": {"about": "Each is log₁₀ of a rate in s⁻¹, as ν exp(−E/kT) with that functional's energy. ν is 6.9 THz, the frequency in a sine-shaped well of the limiting hop's r²SCAN height, length and mass. That leaves out the entropy and the number of equivalent hops, which can add two or more decades, and an error of 0.1 eV is 0.75 decades at 400 °C.", "one pair's passages over the highest saddle": {"100 °C": {"r²SCAN": -37.2, "PBEsol": -39.2, "RPBE": -32.5, "optB86b-vdW": -37.6}, "400 °C": {"r²SCAN": -14.9, "PBEsol": -16.0, "RPBE": -12.3, "optB86b-vdW": -15.1}, "800 °C": {"r²SCAN": -4.6, "PBEsol": -5.3, "RPBE": -2.9, "optB86b-vdW": -4.7}}}, "the lowest form, in r²SCAN": {"form": "The guest is on a site of Ti, 0.01 Å from its centre. Empty site: Ti (5.2 Å from the guest).", "guest's nearest atoms' distances, Å": {"N": [2.23, 2.23, 2.23, 2.24, 2.24, 2.24]}, "guest's Bader charge, e": 1.31, "guest's Bader volume, Å³": 9.2, "guest's moment, μB": 0.0, "relaxation volume, Å³": 3.8, "atoms around the guest (x y z from it, Å)": "N 0.00 0.00 2.23; N 0.00 2.23 -0.01; N 2.23 0.00 -0.01; N -2.24 0.00 -0.01; N 0.00 -2.24 -0.01; N -0.01 -0.01 -2.24; Ti 2.13 2.13 -0.06; Ti 0.00 -2.13 2.13; Ti -2.13 0.00 2.13; Ti -2.14 2.13 -0.01; Ti 2.13 -2.14 -0.01; Ti 0.00 2.13 -2.14; Ti 2.13 0.00 -2.14; Ti -2.14 -2.14 -0.01; Ti -2.14 0.00 -2.15; Ti 0.00 -2.14 -2.15; Ti 0.06 2.12 2.18; Ti 2.13 0.05 2.18"}, "the highest saddle, in r²SCAN": {"on a hop in which": "an atom of Ti moves 2.82 Å", "that atom's nearest atoms' distances, Å": {"N": [1.86, 1.86, 2.04, 2.11]}, "guest's nearest atoms' distances, Å": {"N": [2.21, 2.24, 2.24, 2.26, 2.28, 2.29]}, "guest's Bader charge, e": 1.33, "guest's Bader volume, Å³": 9.5, "guest's moment, μB": 0.0, "relaxation volume, Å³": 11.0, "atoms around the guest (x y z from it, Å)": "N 0.00 2.20 -0.22; N -2.24 -0.06 -0.08; N 2.24 -0.08 -0.13; N 0.07 -0.03 2.26; N -0.01 -2.27 -0.09; N -0.02 -0.07 -2.29; Ti -2.12 2.08 -0.06; Ti 2.28 -0.21 1.91; Ti 2.11 2.11 -0.16; Ti -2.17 -0.01 2.05; Ti -0.01 -2.18 2.06; Ti -0.01 2.06 -2.25; Ti -2.14 -2.19 -0.09; Ti 2.12 -0.07 -2.21; Ti 2.12 -2.23 -0.12; Ti -2.14 -0.05 -2.22; Ti -0.01 -2.19 -2.21"}, "path": {"about": "Energies here are r²SCAN's with the quicker settings, over form A, which is the lowest with the final ones. These hops can be repeated without end, and each round advances the guest by 1.5 Å along [1 -1 0] on average.", "forms": {"A": {"energy, eV": 0.0, "form": "The guest is on a site of Ti, 0.01 Å from its centre. Empty site: Ti (5.2 Å from the guest)."}, "B": {"energy, eV": 0.17, "form": "The guest is on a site of Ti, 0.09 Å from its centre. Empty site: Ti (2.9 Å from the guest)."}}, "hops": [{"from": "A", "to": "B", "in which": "an atom of Ti moves 2.82 Å", "top, eV": 3.71}, {"from": "B", "to": "B", "in which": "the guest moves 2.82 Å", "top, eV": 3.19}, {"from": "B", "to": "A", "in which": "an atom of Ti moves 2.82 Å", "top, eV": 3.71}]}, "run_times": ["r²SCAN relaxation of the perfect supercell, in our DFT code (128 atoms): 56 s on 16 vCPUs (AMD EPYC).", "r²SCAN single points at the full cutoff, on the fine mesh with a search for lower electronic states, and on the coarse mesh, in our DFT code, 2 runs (127 to 128 atoms): 344 to 407 s each on 32 vCPUs (AMD EPYC).", "single points in PBEsol, RPBE, optB86b-vdW, in our DFT code, 2 runs (127 to 128 atoms): 116 to 128 s each on 8 vCPUs (AMD EPYC).", "relaxations of a reference crystal or molecule in each functional, in our DFT code, 8 runs (2 to 4 atoms): 6 to 14 s each on 8 vCPUs (AMD EPYC).", "a search for forms and paths with the learned potential PET-OMat-S 1.0, which only proposes structures (127 atoms): 293 s on 8 vCPUs (AMD EPYC).", "a stretch of the search for the lowest path, which is many r²SCAN relaxations and elastic bands, in our DFT code (127 atoms): 80 s on one H100.", "r²SCAN single points at the full cutoff, on the fine mesh with a search for lower electronic states, and on the coarse mesh, in our DFT code, 4 runs (127 to 128 atoms): 32 to 48 s each on one H100.", "single points in PBEsol, RPBE, optB86b-vdW, in our DFT code, 2 runs (127 to 128 atoms): 10 to 22 s each on one H100.", "a search for single sites' forms with the learned potential PET-OMat-S 1.0, which only proposes structures, 2 runs (127 to 128 atoms): 49 to 436 s each on 4 vCPUs (AMD EPYC).", "r²SCAN relaxations of one site, in our DFT code, 2 runs (127 to 128 atoms): 64 to 111 s each on 8 vCPUs (AMD EPYC, AMD EPYC 9755)."]}